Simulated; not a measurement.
{"formula": "Cr3IrN", "space_group": "Pm-3m", "property": "phonon-limited electrical resistivity", "method": {"name": "An attempt at harmonic phonons and their coupling to each spin's electrons by linear response in PBEsol, without spin–orbit coupling", "program": "dft", "known_error": "It leaves out magnons and disorder of the spins, and in our tests it gave 0.24 to 0.79 times the measured resistivities of seven magnets that are ordered at 300 K, and Fe's current a polarisation of 21%, against 77% measured in a film (arXiv:2412.20531)."}, "notes": ["It's in PBEsol since we don't run r²SCAN's linear response on magnets.", "The remaining notes are on the crystal's structure and ground state.", "r²SCAN can give a metal moments that are too large, or that the real one lacks, and can choose the wrong order.", "r²SCAN puts the magnetic metals Cr, Fe and Co too low in energy beside many of their compounds, so this crystal's energy above the hull may be too high."], "caution": "Some of these results are doubtful; see the notes after them.", "values": {"resistivity_300K_microohm_cm": null}, "structure": {"cell": {"a": 3.881}, "sites": [["Cr", "3c", 0, 0.5, 0.5], ["Ir", "1a", 0, 0, 0], ["N", "1b", 0.5, 0.5, 0.5]], "relaxed_in": "r²SCAN", "starting_structure": "a calculated one from the Materials Project"}, "ground_state": {"method": "r²SCAN", "program": "dft", "energy_above_hull_meV_per_atom": 94, "magnetic_order": "ferrimagnetic"}, "notes_on_the_results": {"notes": ["No value is given. PBEsol loses or turns 65% of its moments, so the response would be of another state than the ground state's. Either state may be the real one.", "In PBEsol it has an imaginary harmonic phonon, of 10.6i meV at Γ. In this magnetic order the crystal may distort, or be held by its atoms' own motion, or the functional may be wrong. In that phonon, Cr has 100% of the atoms' mean square displacement. Of the mean square motion between Cr and its nearest neighbours (N), nearly all is across the bonds. The run stops at the first phonon past about 2.5i meV, so any that it hadn't reached may be more strongly imaginary.", "The run wasn't on the structure given, but on the one to which it relaxes again in PBEsol.", "The remaining notes are on the crystal's structure and ground state.", "A non-collinear magnetic order, of which none was calculated, is likely to be lower.", "In its magnetic order, a distortion strains the crystal by up to 0.2%, which is averaged out in the structure that is given."]}, "run_times": {"this_property": ["PBEsol single point, 2 runs (5 atoms, spin-polarised): 6 s (150 k-points) and 11 s (1,458 k-points) on 4 vCPUs (AMD EPYC).", "PBEsol relaxation (5 atoms, 600 k-points, spin-polarised, 5 steps): 10 s on 4 vCPUs (AMD EPYC).", "PBEsol DFPT electron–phonon coupling with its ground state and Boltzmann resistivity, stopped early after an imaginary phonon (5 atoms, 9×9×9 k-mesh, 3×3×3 q-mesh, spin-polarised): 50 s on 60 vCPUs (Intel Xeon).", "Together these used 52 vCPU-minutes."]}}